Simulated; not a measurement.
{"formula": "Sc8NiZn2", "space_group": "C2/m", "property": "magnetic moments under pressure", "method": {"name": "r²SCAN, from cells of slightly less and more volume with the shape and atoms relaxed, at 0 K", "program": "dft", "known_error": "In our tests of r²SCAN on three strongly magnetic metals, the net moment's fall with pressure was within 12% of the measured one in two of them, but three times too small in YFe₂, and in 29 crystals whose d ln m/d ln V was 1 or more, another meta-GGA found no magnetic order in half, and typically differed by a factor of two in the rest."}, "notes": ["The remaining notes are on the crystal's structure and ground state.", "r²SCAN can give a metal moments that are too large, or that the real one lacks, and can choose the wrong order."], "values": {"log_moment_slope_with_log_volume": 0.84, "hydrostatic_bulk_modulus_GPa": 69.7}, "structure": {"cell": {"a": 16.083, "b": 4.797, "c": 6.264, "beta": 109.2}, "sites": [["Sc", "4i", 0.0908, 0, 0.4412], ["Sc", "4i", 0.1599, 0, 0.9676], ["Sc", "4i", 0.3018, 0, 0.6969], ["Sc", "4i", 0.4769, 0, 0.2142], ["Ni", "2a", 0, 0, 0], ["Zn", "4i", 0.3196, 0, 0.2887]], "relaxed_in": "r²SCAN", "starting_structure": "a calculated one from the Alexandria database"}, "ground_state": {"method": "r²SCAN", "program": "dft", "energy_above_hull_meV_per_atom": 64, "magnetic_order": "antiferromagnetic"}, "notes_on_the_results": {"notes": ["With 2% less and more volume (steps of 0.02 in ln V), and the shape and atoms relaxed, in the same magnetic order, the pressure changes by +1.44 and −1.34 GPa, which is a bulk modulus of 69.7 GPa. Each 1% of volume changes a by 0.33%, b by 0.32% and c by 0.32%, and the angles too.", "The integral of the spin density's size, which is 0.26 μB per atom, changes by −1.71% when squeezed and by +1.64% when stretched, so d ln m/d ln V is 0.84."]}, "run_times": {"this_property": ["r²SCAN relaxation in a fixed cell, 9 runs (22 atoms, 216 k-points, spin-polarised): from 1.8 min (2 steps) to 5.9 min (3 steps) on 16 vCPUs (Intel Xeon), summing to 30 min."]}}